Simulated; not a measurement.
{"title": "Selective deposition: binding and first reactions of Ru(acac)₂(CO)₂ [bis(acetylacetonato)dicarbonylruthenium] on bare Co(0001)", "notation": "A star marks what is bound to the surface. acac is acetylacetonato and CO is carbonyl.", "series": [{"series": "Selective deposition: Ru(acac)₂(CO)₂ [bis(acetylacetonato)dicarbonylruthenium] on each surface", "what_changes": "the surface"}, {"series": "Selective deposition: each precursor on bare Co(0001)", "what_changes": "the precursor"}], "method": {"slab": "The slab was cut from the bulk crystal, with 4 atomic layers. The lowest 2 are held at the bulk's places. Its pattern was then repeated in a wider cell. For this record DFT relaxed all but the 56 held atoms of the slab's 112 (Co₁₁₂), in a periodic cell of 13.03 by 13.03 Å at 120° (1.47 nm²) that is 27.5 Å high.", "dft": "Plane-wave PAW DFT in our DFT code, with a cutoff of 540 eV (around which the plane waves fade out), a 3×3 mesh of k-points shifted from Γ by 0.5 and 0.5 of a step, Gaussian smearing of 0.2 eV and a dipole correction. Each gas is one molecule in a box, at the same cutoff. Structures were converged on r²SCAN+rVV10's own forces, to 0.03 eV/Å unless a doubt says otherwise, by our optimiser, in which a learned potential only chooses the next point. Each energy is then a single point with a search for lower electronic states, magnetic ones included. That search keeps the slab's magnetic order.", "search_for_poses": "Poses of the whole molecule were proposed by the learned potential PET-MAD-S 1.6.0, the learned potential PET-OMat-S 1.0.0 and another learned potential, from 320 starts and by brief heating. DFT relaxed 7 of the lowest. The bound state is the lowest that stayed whole, of those and of the reactions' own starts, and a lower one may exist.", "search_for_reactions": "The sorts of reaction were chosen by rule, from the molecule's groups and the face's sites. Each was searched with the potential PET-MAD (PET-MAD-S 1.6, learned from r²SCAN without spin), with D3(BJ) added, from many docked starts at a few sites of each kind and from the lowest poses, by climbing from half-made bonds and by driving them. DFT followed the likeliest paths of the likeliest sorts, going by their tops and by how firmly their products are held. A product is its own path's, where one was joined, and a lower one may lie at another site. A saddle has a negative curvature in DFT, and was followed down on both sides. No barrier was searched for between the gas, the bound state and a path's own start. A lower path, or another reaction altogether, may exist.", "warnings": "The optimiser's points go through the program's interface for dynamics, which can warn of a trajectory's energy whenever the search jumps to an unrelated structure. A real change of electronic state at a given structure shows against its single point, and is then listed as a doubt.", "states": "All of these are r²SCAN+rVV10's, unless a key names another method. An atom's number is its place in the cell, and a bonded neighbour is any atom within about 1.3 times the sum of the covalent radii, which at a saddle can be a mere contact. Energies count from the surface before the step, with any arriving gas far away. An imaginary wavenumber is from DFT's curvature along a direction that the optimiser's model gave, so its size is a lower limit. Atoms' moments are Hirshfeld's. Where a molecule has no bound empty level, its LUMO is a state of its box. A d band's centre is taken from 10 eV below the Fermi level to 5 eV above. The dipole is the whole cell's, and is positive where its positive end is on top. Lists of vibrations hold the other atoms still, and so can give a smaller imaginary one. Positions are those of the molecule and the atoms that hold it, with the vacuum along +z."}, "known_errors": ["This method's transition states missed our check against measurements: r²SCAN+rVV10 put 18 of 19, mostly of small molecules on silicon and metals, lower against the gas than experiments do, and was off by 0.38 eV on average (76% of their mean size, or 3.7 decades in a rate at 250 °C), and rev-vdW-DF2 by 0.30 eV (59%). A second check judged r²SCAN+rVV10's mean errors by pass marks that we fixed beforehand. Its measurements are mostly of small molecules, and its desorptions mostly of weakly bound ones, near 200 K. The 55 free-energy barriers to desorption from metals were 22% off, mostly too high, which passes, but is no better than guessing one value for all (rev-vdW-DF2 was 30% off, mostly too low, and misses). Without Au and Ag r²SCAN+rVV10's error is 32%, which would miss. The 31 on bare oxides and graphite were 18% off, which passes (rev-vdW-DF2 was 29% off, and misses). The 20 prefactors of desorption were 1.5 decades off, mostly too high, which only just passes, but is no better than guessing one value for all. The 16 free-energy barriers to a first reaction on metals were 26% off, mostly too low, which misses (rev-vdW-DF2 was 26% off, mostly too low, and misses). The 14 free-energy barriers to a layer's decomposition on metals were 51% off, mostly too high, which misses, and is no better than guessing one value for all (rev-vdW-DF2 was 50% off, and misses). The worst was four times too high, in a perfect layer that left its fragments no free site, and 3 more layers gave no value. The 10 chances that a precursor reacts at a collision were 4.2 decades off, too high in 8, which misses, and is no better than guessing one value for all (rev-vdW-DF2 was 4.0 decades off, too high in 8, and misses). About half of those references are our estimates from the dose that saturates a face, whereas the calculation is for its best site. The 12 chances that H₂ or CH₄ reacts at a collision with a metal were 1.6 decades off, too high in 12, which passes (rev-vdW-DF2 was 1.0 decades off, too high in 10, and passes). The 43 full layers' densities were 27% off, which misses. On metals the outcome was right for 42 of 43 molecules that react on heating, and 18 of 27 that leave whole, which misses. Another 5 of its slowest cases hadn't ended. No rate was checked for a precursor of Mo, Ru or Hf, on a native oxide, or for any precursor on a layer.", "In r²SCAN+rVV10, 39 bound states moved by 0.02 eV on average (1% of the binding), and by 0.2 eV at most. The tops of 34 fastest reactions moved by 0.11 eV (11% of the barrier): four were lower by 0.1 to 0.5 eV, and three were higher, the worst by 0.8 and 1.2 eV. Once a slower reaction's top fell by 0.5 eV, which made it the fastest. Both searches share their potentials and their rules for sites, so they can miss the same path.", "Four cases with cobalt's spin, three of them on its oxide, were repeated in VASP as r²SCAN+rVV10 single points. Of their 14 energies, 12 agree within 0.03 eV (by 1% of their mean size, on average). The other two are 0.4 and 1.1 eV higher in VASP (32% and 24%), which kept another spin in the first, and probably another electronic state in the second. Two repeats on the metal didn't finish.", "Outside the rates, energies are electronic ones, extrapolated to no smearing, with no zero-point, thermal or entropy terms and no spin–orbit coupling. They hold for this slab and coverage, and the slab's size wasn't varied for this case.", "The face is one ideal slab, without steps, defects or impurities other than any that its description names, and it carries one such molecule in each cell.", "These are calculated steps on ideal slabs, and no forecast of whether or where a film grows, even where the methods agree. A rule that we built on such steps called 22 of 50 published cases of selective deposition rightly (44%), where always saying “no selectivity” gets 25."], "doubts": ["Some of these results are doubtful; see the notes after them."], "binding": {"value": {"quantity": "adsorption energy, which is negative where it binds. With its sign turned it's the barrier to desorption, if none lies in the way of adsorption", "eV": {"r²SCAN+rVV10": -2.32, "optB88-vdW": -1.7, "rev-vdW-DF2": -1.78, "RPBE": 2.53}}, "relaxed_poses_above_the_lowest_in_r²SCAN+rVV10_eV": "0.00, 0.27, 0.27, 0.63, 0.68, 1.55, 1.55. These are the relaxations' own energies, before any search for a lower magnetic state.", "held_by": "6 bonds between its C and the face's Co, 2 bonds between its Ru and the face's Co and 8 bonds between its O and the face's Co", "shortest_distances_Å": {"its C to the face's Co": 1.96, "its Ru to the face's Co": 2.59, "its O to the face's Co": 2.04}, "its_most_stretched_bond": "Ru–O, by 110%", "states": {"the surface alone": {"bonded_neighbours_Å": {"Co93": "9 Co at 2.39 to 2.46", "Co105": "9 Co at 2.39 to 2.46"}, "bader_charges_e": {"Co93": -0.02, "Co105": -0.02}, "moments_muB": {"cell": 200.28, "Co93": 1.8, "Co105": 1.8}, "work_function_eV": 5.1, "d_band_centres_from_the_fermi_level_eV": {"Co93": -1.72, "Co105": -1.72}, "cell's_moment_by_method_muB": {"r²SCAN+rVV10": 200.3, "rev-vdW-DF2": 186.0, "optB88-vdW": 185.2, "RPBE": 188.1}, "dipole_e_Å": 0.04}, "the free molecule": {"bonded_neighbours_Å": {"Ru113": "C144 1.86, C142 1.86, O130 2.05, O120 2.05, O134 2.06, O116 2.06", "C132": "O134 1.27, C131 1.40, C133 1.50", "C142": "O143 1.15, Ru113 1.86"}, "bader_charges_e": {"Ru113": 1.44, "C132": 0.82, "C142": 1.03}, "homo_lumo_gap_eV": {"r²SCAN+rVV10": 3.42}}, "the bound molecule": {"bonded_neighbours_Å": {"Co93": "C132 2.02, C131 2.32, O134 2.12, 9 Co at 2.39 to 2.64", "Co105": "C142 1.96, 9 Co at 2.36 to 2.52, Ru113 2.59", "Ru113": "C144 1.85, C142 1.92, O130 2.05, O120 2.09, O116 2.20, Co105 2.59, Co101 2.67", "C132": "O134 1.33, C131 1.46, C133 1.50, Co93 2.02", "C142": "O143 1.22, Ru113 1.92, Co105 1.96"}, "bader_charges_e": {"Co93": 0.16, "Co105": -0.02, "Ru113": 1.03, "C132": 0.58, "C142": 0.63, "sum over the atoms from the gas": -2.01}, "moments_muB": {"cell": 199.73, "Co93": 1.62, "Co105": 1.4, "Ru113": -0.09, "C132": -0.05, "C142": -0.05}, "work_function_eV": 4.21, "dipole_e_Å": 0.77}}, "vibrations": {"method": "r²SCAN+rVV10, harmonic, with imaginary wavenumbers written as negative", "moving_atoms": "C12H14O6Ru", "zero_point_energy_less_the_reactants_eV": -0.19, "wavenumbers_per_cm": [3142, 3128, 3125, 3109, 3105, 3103, 3077, 3064, 3046, 3025, 2990, 2984, 2972, 2966, 1991, 1576, 1471, 1465, 1461, 1460, 1452, 1450, 1447, 1440, 1438, 1434, 1385, 1383, 1376, 1376, 1354, 1295, 1274, 1254, 1228, 1191, 1173, 1110, 1031, 1024, 1021, 1015, 1009, 1001, 982, 970, 921, 878, 869, 854, 827, 826, 651, 629, 582, 554, 542, 539, 522, 507, 499, 471, 455, 446, 440, 400, 398, 383, 371, 360, 335, 301, 281, 273, 264, 258, 248, 239, 234, 226, 218, 214, 212, 201, 195, 180, 163, 157, 141, 138, 134, 104, 100, 98, 78, 67, 60, 50, 49]}, "positions_Å": "Co89 5.57 13.98 12.07; Co92 7.03 9.90 11.96; Co93 7.56 12.44 12.10; Co96 2.24 8.32 12.10; Co100 4.19 6.75 12.12; Co101 4.68 9.17 11.93; Co105 6.56 7.49 11.97; Co109 8.40 5.89 12.14; Co110 2.73 10.74 12.06; Co112 5.09 11.52 12.18; Ru113 5.73 8.39 14.26; C114 2.85 11.38 14.99; C115 3.14 10.26 14.02; O116 4.47 10.11 13.73; C117 2.36 9.04 14.13; C118 2.77 7.68 14.18; C119 1.83 6.69 14.82; O120 4.02 7.19 14.11; H121 3.37 12.29 14.70; H122 3.20 11.08 15.99; H123 1.78 11.59 15.04; H124 1.36 9.21 14.52; H125 1.95 5.70 14.37; H126 2.12 6.59 15.88; H127 0.79 6.99 14.76; C128 9.07 9.54 15.17; C129 8.19 10.40 14.32; O130 7.00 9.97 14.00; C131 8.44 11.80 14.15; C132 7.44 12.86 14.07; C133 7.71 14.11 14.85; O134 6.18 12.66 13.69; H135 10.09 9.91 15.19; H136 8.66 9.56 16.19; H137 9.06 8.51 14.83; H138 9.39 12.14 14.54; H139 7.36 13.96 15.88; H140 8.77 14.36 14.88; H141 7.15 14.95 14.44; C142 6.95 6.98 13.82; O143 7.76 6.16 14.21; C144 5.91 8.17 16.09; O145 6.09 7.95 17.21"}, "reactions": [{"sort": "scission of one of its C–H bonds", "equation": "Ru(acac)₂(CO)₂ → C₁₂H₁₃O₆Ru* + H*, by C–H scission", "outcome": "DFT joined no sound path from the reactants to the product. A proposed top converged to a saddle, which wasn't followed down, and is given as an approximate top. The products were searched for apart. The product has a lower form, which a learned potential found and DFT relaxed, and the way to it wasn't calculated. The reaction energy is that form's.", "doubts": ["Some of these results are doubtful; see the notes after them."], "values": [{"quantity": "barrier, from the bound molecule to the approximate top", "eV": {"r²SCAN+rVV10": 0.3, "optB88-vdW": 0.35, "rev-vdW-DF2": 0.3, "RPBE": 0.25}, "agreement": "The slab's 3 methods with dispersion span 0.05 eV, or 17% of r²SCAN+rVV10's value."}, {"quantity": "energy of the approximate top, from the reactants apart", "eV": {"r²SCAN+rVV10": -2.02, "optB88-vdW": -1.36, "rev-vdW-DF2": -1.49, "RPBE": 2.78}}, {"quantity": "reaction energy with all the products on the surface, from the reactants apart", "eV": {"r²SCAN+rVV10": -2.82, "optB88-vdW": -2.04, "rev-vdW-DF2": -1.98, "RPBE": 1.33}}], "states": [{"state": "the approximate top", "lengths_Å": {"C114–H121": 1.49, "H121–Co111": 1.92, "C114–Co110": 2.18}, "bonded_neighbours_Å": {"Co110": "H121 1.62, C114 2.18, C115 2.19, 9 Co at 2.43 to 2.54", "Co111": "9 Co at 2.37 to 2.51", "C114": "H123 1.09, H122 1.09, C115 1.44, Co110 2.18", "H121": "Co110 1.62"}, "bader_charges_e": {"Co110": 0.09, "Co111": 0.02, "C114": -0.11, "H121": -0.12}, "moments_muB": {"cell": 199.96, "Co110": 1.34, "Co111": 1.77, "C114": -0.02, "H121": -0.02}, "work_function_eV": 4.15, "dipole_e_Å": 0.82}, {"state": "the settled product", "bonded_neighbours_Å": {"Co109": "H140 1.78, C133 2.18, 9 Co at 2.40 to 2.58", "C133": "H141 1.09, H139 1.14, C132 1.47, Co109 2.18, Co105 2.20", "H140": "Co86 1.74, Co108 1.75, Co109 1.78"}, "bader_charges_e": {"Co109": 0.21, "C133": -0.3, "H140": -0.37}, "moments_muB": {"cell": 201.25, "Co109": 1.74, "C133": 0.01, "H140": -0.01}, "work_function_eV": 3.94, "dipole_e_Å": 0.99}], "vibrations_at_its_top": {"method": "r²SCAN+rVV10, harmonic, with imaginary wavenumbers written as negative", "moving_atoms": "C12H14O6Ru", "zero_point_energy_less_the_reactants_eV": -0.3, "wavenumbers_per_cm": [3181, 3167, 3155, 3136, 3117, 3115, 3094, 3091, 3060, 3031, 3013, 2996, 2963, 1988, 1514, 1496, 1494, 1472, 1461, 1457, 1453, 1445, 1442, 1434, 1433, 1420, 1383, 1374, 1372, 1362, 1345, 1322, 1267, 1244, 1194, 1162, 1073, 1063, 1023, 1020, 1016, 1013, 997, 979, 929, 923, 923, 907, 876, 835, 804, 674, 645, 616, 597, 574, 560, 560, 548, 523, 504, 497, 470, 464, 442, 428, 418, 401, 390, 378, 334, 315, 299, 281, 261, 255, 251, 240, 235, 229, 222, 205, 201, 193, 175, 142, 133, 130, 124, 118, 108, 97, 89, 83, 74, 58, 51, 43, -825]}, "positions_Å": {"the approximate top": "Co92 7.01 9.91 12.03; Co93 7.41 12.41 12.13; Co96 2.23 8.33 12.14; Co97 9.38 10.74 12.18; Co100 4.19 6.72 12.11; Co101 4.68 9.22 12.07; Co104 6.06 5.05 12.04; Co105 6.55 7.52 11.93; Co109 8.42 5.88 12.07; Co110 2.72 10.81 12.17; Co111 3.26 13.21 11.96; Ru113 5.73 8.07 14.31; C114 2.61 11.15 14.32; C115 3.17 9.84 14.09; O116 4.51 9.78 14.02; C117 2.36 8.66 14.28; C118 2.79 7.33 14.35; C119 1.86 6.29 14.91; O120 4.03 6.88 14.18; H121 2.34 12.04 13.16; H122 3.31 11.85 14.77; H123 1.61 11.18 14.74; H124 1.35 8.84 14.63; H125 1.95 5.34 14.36; H126 2.18 6.08 15.94; H127 0.82 6.61 14.91; C128 9.05 8.42 15.17; C129 8.43 9.60 14.50; O130 7.18 9.57 14.17; C131 9.19 10.79 14.40; C132 8.64 12.11 14.37; C133 9.47 13.22 14.97; O134 7.42 12.38 14.09; H135 10.14 8.52 15.21; H136 8.67 8.38 16.20; H137 8.79 7.48 14.69; H138 10.21 10.72 14.77; H139 9.16 13.31 16.02; H140 10.54 13.01 14.94; H141 9.26 14.17 14.49; C142 6.73 6.60 13.60; O143 7.25 5.50 13.88; C144 6.03 7.61 16.07; O145 6.25 7.22 17.14", "the settled product": "Co85 -4.19 8.39 11.98; Co86 3.71 15.60 12.02; Co88 -1.82 9.14 11.99; Co98 -3.32 13.12 12.45; Co99 -2.81 15.59 12.09; Co105 6.50 7.49 12.05; Co108 1.39 14.78 12.02; Co109 1.83 17.24 12.22; Co110 2.80 10.76 11.98; Co111 3.26 13.17 11.99; Ru113 -2.59 10.16 14.16; C114 -5.42 11.43 16.02; C115 -4.68 12.47 15.23; O116 -3.90 12.05 14.31; C117 -4.87 13.83 15.51; C118 -4.32 14.89 14.80; C119 -4.46 16.30 15.24; O120 -3.66 14.70 13.69; H121 -6.02 11.87 16.81; H122 -4.71 10.71 16.43; H123 -6.07 10.89 15.33; H124 -5.49 14.08 16.36; H125 -5.06 16.86 14.51; H126 -4.95 16.38 16.21; H127 -3.48 16.78 15.27; C128 -2.65 7.89 17.87; C129 -3.13 8.32 16.52; O130 -2.75 9.49 16.17; C131 -3.94 7.44 15.78; C132 -4.57 7.76 14.58; C133 -5.59 6.91 13.96; O134 -4.34 8.90 13.95; H135 -3.08 6.95 18.19; H136 -1.56 7.79 17.84; H137 -2.87 8.67 18.60; H138 -4.18 6.49 16.22; H139 -6.53 7.55 13.90; H140 2.35 15.78 13.09; H141 -5.86 6.05 14.58; C142 -1.16 11.25 14.56; O143 -0.31 11.85 15.07; C144 -1.36 8.70 13.77; O145 -0.59 7.93 14.29"}, "notes_on_the_results": {"doubts": ["Its saddle is DFT's version of a proposed path's top, and wasn't joined to the reactants and the product, so a higher one may lie on the way."]}}, {"sort": "scission of its Ru–acac bond", "equation": "Ru(acac)₂(CO)₂ → Ru(acac)(CO)₂* + acac*", "outcome": "DFT joined no sound path from the reactants to the product. A further search near the proposed top found a saddle. The product has a lower form, which a learned potential found and DFT relaxed, and the way to it wasn't calculated. The reaction energy is that form's.", "doubts": ["Some of these results are doubtful; see the notes after them."], "values": [{"quantity": "barrier, from the bound molecule to the highest saddle", "eV": {"r²SCAN+rVV10": 1.02, "optB88-vdW": 0.81, "rev-vdW-DF2": 0.83, "RPBE": 0.34}, "agreement": "The slab's 3 methods with dispersion span 0.21 eV, or 21% of r²SCAN+rVV10's value."}, {"quantity": "energy of the highest saddle, from the reactants apart", "eV": {"r²SCAN+rVV10": -1.3, "optB88-vdW": -0.89, "rev-vdW-DF2": -0.95, "RPBE": 2.87}}, {"quantity": "reaction energy with all the products on the surface, from the reactants apart", "eV": {"r²SCAN+rVV10": -3.08, "optB88-vdW": -2.51, "rev-vdW-DF2": -2.49, "RPBE": 1.02}}], "states": [{"state": "the saddle", "lengths_Å": {"Ru113–O116": 3.33, "Ru113–O120": 2.66, "Ru113–Co97": 2.54, "O120–Co98": 2.01}, "imaginary_wavenumber_per_cm": 90, "bonded_neighbours_Å": {"Co97": "C144 1.99, 9 Co at 2.37 to 2.52, Ru113 2.54", "Co98": "O120 2.01, 9 Co at 2.39 to 2.55, Ru113 2.85", "Ru113": "C142 1.87, C144 1.91, O130 2.05, O134 2.21, Co97 2.54, Co93 2.58, Co98 2.85", "O116": "C115 1.22", "O120": "C118 1.36, Co98 2.01, Co102 2.11"}, "bader_charges_e": {"Co97": 0.02, "Co98": 0.23, "Ru113": 0.91, "O116": -1.19, "O120": -1.14}, "moments_muB": {"cell": 199.98, "Co97": 1.5, "Co98": 1.87, "Ru113": -0.07, "O116": 0.0, "O120": 0.04}, "work_function_eV": 4.35, "dipole_e_Å": 0.65}, {"state": "the settled product", "bonded_neighbours_Å": {"Co98": "O116 2.16, 9 Co at 2.42 to 2.53", "Ru113": "C144 1.85, C142 2.00, O134 2.06, O130 2.10, Co102 2.54, Co106 2.56, Co88 2.75", "O116": "C115 1.34, Co97 2.05, Co93 2.07, Co98 2.16", "O120": "C118 1.34, Co85 2.00, Co97 2.05"}, "bader_charges_e": {"Co98": 0.15, "Ru113": 0.73, "O116": -1.16, "O120": -1.15}, "moments_muB": {"cell": 200.66, "Co98": 1.88, "Ru113": 0.22, "O116": 0.1, "O120": 0.04}, "work_function_eV": 3.93, "dipole_e_Å": 1.0}], "notes_on_the_results": {"doubts": ["Its saddle is that of one stage of the reaction, and wasn't joined to the reactants and the product, so a higher one may lie on the way.", "In the surface after the step the molecule comes within 2.6 Å of its periodic image, so the values are those of a crowded layer."]}}, {"sort": "scission of its Ru–CO bond", "equation": "Ru(acac)₂(CO)₂ → Ru(acac)₂(CO)* + CO*", "outcome": "DFT joined no sound path from the reactants to the product. A further search near the proposed top found a saddle.", "values": [{"quantity": "barrier, from the bound molecule to the highest saddle", "eV": {"r²SCAN+rVV10": 1.11, "optB88-vdW": 0.57, "rev-vdW-DF2": 0.68, "RPBE": 0.34}, "agreement": "The slab's 3 methods with dispersion span 0.54 eV, or 49% of r²SCAN+rVV10's value."}, {"quantity": "energy of the highest saddle, from the reactants apart", "eV": {"r²SCAN+rVV10": -1.21, "optB88-vdW": -1.13, "rev-vdW-DF2": -1.1, "RPBE": 2.87}}, {"quantity": "reaction energy with all the products on the surface, from the reactants apart", "eV": {"r²SCAN+rVV10": -3.13, "optB88-vdW": -2.8, "rev-vdW-DF2": -2.77, "RPBE": 0.56}}], "states": [{"state": "the saddle", "lengths_Å": {"Ru113–C144": 2.66, "C144–Co97": 1.75}, "imaginary_wavenumber_per_cm": 37, "bonded_neighbours_Å": {"Co97": "C144 1.75, 9 Co at 2.43 to 2.60, Ru113 2.73", "Ru113": "C142 1.82, O130 2.05, O116 2.11, O120 2.16, O134 2.22, Co97 2.73, Co98 2.74, Co93 2.91", "C144": "O145 1.18, Co97 1.75, Co85 2.21"}, "bader_charges_e": {"Co97": 0.05, "Ru113": 1.1, "C144": 0.69}, "moments_muB": {"cell": 199.32, "Co97": 1.07, "Ru113": 0.0, "C144": -0.06}, "work_function_eV": 4.28, "dipole_e_Å": 0.71}, {"state": "the surface after the step", "is": "a minimum", "energy_eV": -3.13, "lengths_Å": {"Ru113–C144": 4.98, "C144–Co105": 1.91}, "bonded_neighbours_Å": {"Co105": "C144 1.91, 9 Co at 2.43 to 2.50", "Ru113": "C142 1.92, O120 2.05, O130 2.05, O116 2.10, O134 2.10, Co111 2.49, Co112 2.51, Co110 2.91, Co89 2.93", "C144": "O145 1.18, Co100 1.91, Co105 1.91, Co101 2.22"}, "bader_charges_e": {"Co105": 0.08, "Ru113": 1.04, "C144": 0.59, "sum over the atoms from the gas": -1.31}, "moments_muB": {"cell": 199.94, "Co105": 1.46, "Ru113": 0.27, "C144": -0.09}, "work_function_eV": 3.84, "cell's_moment_by_method_muB": {"r²SCAN+rVV10": 199.9, "rev-vdW-DF2": 184.2, "optB88-vdW": 183.3, "RPBE": 186.5}, "dipole_e_Å": 1.07, "other_bonds_since_the_reactants": "Co89–Ru113, Co89–O130, Co93–C131, Co100–C144, Co101–C144, Co110–Ru113, Co110–O120, Co111–Ru113 and 2 more formed"}]}], "rates": {"about": "Rates are by transition-state theory, from each named method's energies on r²SCAN+rVV10's structures, with a value for each temperature. The spread is the range of the methods' logarithms. rev-vdW-DF2 and optB88-vdW are close kin, so their agreement shows little. Gases are ideal, with their translation, rigid rotation, symmetry number and spin. Calculated vibrations are r²SCAN+rVV10's harmonic ones, of the whole molecule and of the surface's light atoms that it engages. A small imaginary one counts as real, and any under 50 cm⁻¹ is raised to that. Estimated vibrations come from a rule of ours, which turns a gas's rigid motions into soft vibrations and is fitted to calculated ones, so their prefactors are only typical ones. On 919 calculated states, most of them outside that fit, it misses the free energy's thermal part by 12% on average (about 13-fold in a rate at 280 °C), and by far more with bulky ligands, so it's shifted to match a like calculated state where there is one. Every site is taken to cover 0.2 nm², to match the calculated one, to ignore its neighbours and to trap each molecule that strikes it while it's empty. Desorption follows from that by detailed balance. “At once” marks a constant over kT/h, about 10¹³ s⁻¹, where this theory fails and no spread is given. A reaction's rate is how fast an unreacted site is converted for good, if that were its only reaction. A product can fall back until its by-product leaves, or until a further step uses it up, which is assumed to take a second. Only the time that a site spends unreacted is counted, so a rate can exceed that step's. An H atom that splits off an arriving molecule on a metal is assumed not to return. The rate includes the wait for a molecule, so it can't exceed the collisions, and methods that all reach that limit may still differ on the barrier. Tunnelling, other conformers and a weakly bound molecule's free gliding are left out, so the spread isn't the whole error. These are single steps on an ideal face, and not rates of growth.", "celsius": [150, 250, 350, 450], "gas_pressure_Pa": 10, "log10_collisions_with_a_site_per_second": [4.1, 4.1, 4.0, 4.0], "the_whole_molecule": {"vibrations": "calculated", "entropy_of_adsorption_J_per_mol_K_at_250_C_and_1_bar": -265, "desorption": {"log10_prefactor_per_second_at_250_C": 21.7, "arrhenius_activation_energy_eV_at_250_C": {"r²SCAN+rVV10": 2.42, "rev-vdW-DF2": 1.88, "optB88-vdW": 1.8}, "log10_rate_constant_per_second": {"r²SCAN+rVV10": [-7.1, -1.6, 2.1, 4.8], "rev-vdW-DF2": [-0.8, 3.6, 6.4, 8.5], "optB88-vdW": [0.2, 4.4, 7.1, 9.1], "spread": [7.3, 6.0, 5.0, 4.3]}}, "log10_share_of_sites_taken_if_it_did_not_react": {"r²SCAN+rVV10": [0.0, 0.0, 0.0, -0.8], "rev-vdW-DF2": [0.0, -0.1, -2.4, -4.5], "optB88-vdW": [0.0, -0.5, -3.1, -5.1], "spread": [0.0, 0.5, 3.1, 4.3]}}, "reactions": [{"equation": "Ru(acac)₂(CO)₂ → C₁₂H₁₃O₆Ru* + H*, by C–H scission", "note": "An approximate top stands in for its transition state, so its rate is rough.", "vibrations": "calculated", "over_its_transition_state_from_the_bound_molecule": {"log10_prefactor_per_second_at_250_C": 13.0, "arrhenius_activation_energy_eV_at_250_C": {"r²SCAN+rVV10": 0.21, "rev-vdW-DF2": 0.2, "optB88-vdW": 0.25}, "log10_rate_constant_per_second": {"r²SCAN+rVV10": [10.5, 11.0, 11.3, 11.5], "rev-vdW-DF2": [10.6, 11.0, 11.4, 11.6], "optB88-vdW": [10.0, 10.6, 11.0, 11.2], "spread": [0.6, 0.4, 0.4, 0.4]}}, "log10_reverse_rate_constant_per_second": {"r²SCAN+rVV10": [2.7, 4.4, 5.6, 6.5], "rev-vdW-DF2": [6.4, 7.4, 8.1, 8.7], "optB88-vdW": [4.1, 5.6, 6.6, 7.3], "spread": [3.7, 3.0, 2.5, 2.2]}, "log10_chance_that_a_colliding_molecule_reacts_before_it_leaves": {"r²SCAN+rVV10": [0.0, 0.0, 0.0, 0.0], "rev-vdW-DF2": [0.0, 0.0, 0.0, 0.0], "optB88-vdW": [0.0, 0.0, 0.0, 0.0], "spread": [0.0, 0.0, 0.0, 0.0]}, "log10_rate_per_site_per_second_if_it_were_the_only_reaction": {"r²SCAN+rVV10": [4.1, 4.1, 4.0, 4.0], "rev-vdW-DF2": [4.1, 4.1, 4.0, 4.0], "optB88-vdW": [4.1, 4.1, 4.0, 4.0], "spread": [0.0, 0.0, 0.0, 0.0]}}, {"equation": "Ru(acac)₂(CO)₂ → Ru(acac)(CO)₂* + acac*", "vibrations": "calculated", "over_its_transition_state_from_the_bound_molecule": {"log10_prefactor_per_second_at_250_C": 13.9, "log10_rate_constant_per_second": {"r²SCAN+rVV10": [1.8, 4.1, 5.7, 6.8], "rev-vdW-DF2": [4.0, 5.9, 7.2, 8.1], "optB88-vdW": [4.2, 6.1, 7.3, 8.2], "spread": [2.4, 2.0, 1.6, 1.4]}}, "log10_rate_per_site_per_second_if_it_were_the_only_reaction": {"r²SCAN+rVV10": [1.8, 3.8, 4.0, 4.0], "rev-vdW-DF2": [3.8, 4.1, 3.6, 1.0], "optB88-vdW": [3.9, 4.1, 3.6, 1.2], "spread": [2.1, 0.3, 0.4, 3.0]}}, {"equation": "Ru(acac)₂(CO)₂ → Ru(acac)₂(CO)* + CO*", "vibrations": "calculated and estimated", "over_its_transition_state_from_the_bound_molecule": {"log10_prefactor_per_second_at_250_C": 13.9, "log10_rate_constant_per_second": {"r²SCAN+rVV10": [0.7, 3.2, 5.0, 6.2], "rev-vdW-DF2": [5.8, 7.4, 8.4, 9.2], "optB88-vdW": [7.1, 8.4, 9.3, 9.9], "spread": [6.4, 5.2, 4.3, 3.7]}}, "log10_rate_per_site_per_second_if_it_were_the_only_reaction": {"r²SCAN+rVV10": [0.7, 3.2, 4.0, 4.0], "rev-vdW-DF2": [4.1, 4.1, 4.0, 3.4], "optB88-vdW": [4.1, 4.1, 4.0, 3.6], "spread": [3.4, 0.9, 0.0, 0.6]}}]}, "notes_on_the_results": {"doubts": ["The bound molecule comes within 2.4 Å of its periodic image, so its energy includes that contact.", "The bound molecule has a bond far longer than in the gas (Ru–O, by 110%), so it's only loosely called whole. Its binding, and the barriers that count from it, are those of a molecule that has already opened or partly come apart."]}, "run_times": ["placing of the adsorbate's starts, by geometry alone: 14 s on 4 vCPUs (Intel Xeon).", "relaxations with a learned potential, and not DFT, 2 runs (145 atoms): 4 to 71 s each on one shared H100.", "anneals by molecular dynamics, and relaxations with a learned potential, and not DFT, 4 runs (145 atoms): 21 to 49 s each on one shared H100.", "search for poses with the learned potential PET-MAD-S 1.6.0 and D3 (145 atoms): 2,491 s on 16 vCPUs (AMD EPYC).", "search for poses with the learned potential PET-OMat-S 1.0.0 and D3 (145 atoms): 1,772 s on 16 vCPUs (AMD EPYC).", "r²SCAN+rVV10 relaxation in our DFT code, with the learned potential PET-OMat choosing the steps (112 atoms): 863 s on 60 vCPUs (Intel Xeon).", "r²SCAN+rVV10 single point in our DFT code, with a search for lower electronic states, 13 runs (112 to 145 atoms): 485 to 4,978 s each on 60 vCPUs (AMD EPYC, Intel Xeon).", "r²SCAN+rVV10 relaxation of a molecule in our DFT code, with the learned potential PET-MAD choosing the steps (33 atoms): 293 s on 16 vCPUs (AMD EPYC).", "r²SCAN+rVV10 single point of a molecule in our DFT code, with a search for lower electronic states (33 atoms): 55 s on 16 vCPUs (AMD EPYC).", "r²SCAN+rVV10 relaxation in our DFT code, with the learned potential PET-MAD choosing the steps, 13 runs (145 atoms): 845 to 6,365 s each on 60 vCPUs (AMD EPYC, Intel Xeon).", "search for the step's paths with the learned potential PET-MAD and D3(BJ), 3 runs (145 atoms): 4,410 to 5,535 s each on 32 vCPUs (AMD EPYC).", "r²SCAN+rVV10 search for saddles and their ends in our DFT code, with the learned potential PET-MAD choosing the steps, 3 runs (145 atoms): 54,288 to 54,508 s each on 60 vCPUs (Intel Xeon).", "search for the lowest product with the learned potential PET-MAD and D3(BJ), 3 runs (145 atoms): 1,371 to 1,438 s each on 16 vCPUs (AMD EPYC, Intel Xeon).", "r²SCAN+rVV10 search near a path's top in our DFT code, with the learned potential PET-MAD choosing the steps, 3 runs (145 atoms): 4,903 to 11,412 s each on 60 vCPUs (AMD EPYC, Intel Xeon).", "rev-vdW-DF2 single point in our DFT code, with a search for lower electronic states, 11 runs (112 to 145 atoms): 371 to 4,318 s each on 60 vCPUs (AMD EPYC, Intel Xeon).", "optB88-vdW single point in our DFT code, with a search for lower electronic states, 11 runs (112 to 145 atoms): 336 to 651 s each on 60 vCPUs (AMD EPYC, Intel Xeon).", "RPBE single point in our DFT code, with a search for lower electronic states, 11 runs (112 to 145 atoms): 318 to 1,331 s each on 60 vCPUs (AMD EPYC, Intel Xeon).", "rev-vdW-DF2 single point of a molecule in our DFT code, with a search for lower electronic states (33 atoms): 26 s on 16 vCPUs (AMD EPYC).", "optB88-vdW single point of a molecule in our DFT code, with a search for lower electronic states (33 atoms): 89 s on 16 vCPUs (Intel Xeon).", "RPBE single point of a molecule in our DFT code, with a search for lower electronic states (33 atoms): 62 s on 16 vCPUs (Intel Xeon).", "r²SCAN+rVV10 force constants by finite differences in our DFT code, 35 runs (145 atoms): 2,672 to 5,374 s each on 60 vCPUs (AMD EPYC).", "r²SCAN+rVV10 force constants by finite differences in our DFT code (33 atoms): 1,691 s on 16 vCPUs (AMD EPYC)."]}